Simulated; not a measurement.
{"formula": "TiSn2O4", "space_group": "P4_2/mbc", "property": "refractive index and optical absorption", "method": {"name": "r²SCAN by independent particles, moved to HSE06's gap, without excitons, local fields, phonons or spin–orbit coupling", "program": "dft", "known_error": "In our tests on 54 crystals with direct gaps over 1.2 eV, it missed the refractive index measured below the gap by 3% on average, while Abbe numbers were about a quarter too high, and absorption near the edge was often only half the measured."}, "notes": ["The onsets share the error of HSE06's gap. In our tests on 31 oxides and halides of Zn, Cd, Ga, In, Ge, Sn or Sb, HSE06's gap was nearly always narrower than the measured one, by 0.55 eV on average.", "The remaining notes are on the crystal's structure and ground state.", "The gap in r²SCAN is typically 20 to 30% too narrow, by our tests."], "caution": "Some of these results are doubtful; see the notes after them.", "structure": {"cell": {"a": 8.533, "c": 5.923}, "sites": [["Ti", "4d", 0, 0.5, 0.25], ["Sn", "8h", 0.148, 0.1633, 0], ["O", "8g", 0.3366, 0.8366, 0.25], ["O", "8h", 0.0979, 0.6192, 0]], "relaxed_in": "r²SCAN", "starting_structure": "a calculated one from the Materials Project"}, "values": {"refractive_index_at_long_wavelengths": 2.45, "electronic_permittivity": 6.0, "refractive_index_at_589_nm": 2.69, "refractive_index_at_589_nm_by_polarisation": {"across c": 2.68, "along c": 2.71}, "birefringence_at_long_wavelengths": 0.039, "birefringence_at_589_nm": 0.027, "abbe_number": null, "onset_of_direct_absorption_at_1_per_μm_eV": 2.01, "onset_above_band_gap_eV": 0.06, "onset_of_direct_absorption_at_10_per_μm_eV": 2.9, "direct_absorption_at_589_nm_per_μm": 1.5, "efficiency_of_an_ideal_solar_cell_0.5_μm_thick_by_direct_absorption_percent": 17.8}, "measured": ["The measured optical gap is about 1.5 eV, the onset of the photovoltage, at an unstated temperature, by surface photovoltage spectroscopy, on a powder, taken here to be of the form with space group P4_2/mbc (Boltersdorf et al., Chemistry of Materials, 2016).", "A measured optical gap includes the effect of vibrations, which usually narrow it, by as much as 1 eV in the widest gaps. The exciton's binding lowers it too, and only some calculations include that. It can lie above a calculated one where the gap is indirect or forbidden, or where it is read from a Tauc plot, which depends on the kind of transition that is assumed."], "ground_state": {"method": "r²SCAN", "program": "dft", "energy_above_hull_meV_per_atom": 22, "magnetic_order": "none"}, "notes_on_the_results": {"notes": ["Every transition is moved up by 0.72 eV, which makes the least direct gap 1.99 eV, as in HSE06. The band gap in HSE06 is 1.95 eV, and without phonons nothing is absorbed between the two.", "The transition across r²SCAN's least direct gap, at Γ, is weak: its Kane energy 2|p|²/m is 0.25 eV, as a mean over polarisations (0.37 across c and 0.00 along c). That is summed over the 2 transitions within about 0.03 eV of the lowest. The first transition at that point whose mean Kane energy is 1 eV or more lies 1.09 eV higher.", "Some polarisation reaches 1 per μm at 1.99 eV, and at 2.57 eV all of them do, a spread of 0.57 eV. By axis, it is first reached at 1.99 eV across c and 2.57 eV along c.", "Up to 9 eV, the mean ε₂, smoothed, has peaks of 6.2 at 3.4 eV, 6.9 at 4.8 eV, 6.0 at 5.5 eV and 6.4 at 7.1 eV.", "Light of 589 nm lies above the direct gap, so the index there is the real part of a complex one, which we haven't tested and which can change fast with the wavelength. The mean index rises by 0.2074 from 656 to 486 nm, for an Abbe number of 8.1, which doesn't count, since the crystal absorbs at or near those wavelengths.", "Sunlight (AM1.5G) offers 15.7 mA/cm² above the band gap of 1.95 eV, of which a film 500 nm thick on a mirror, with no reflection at its front, absorbs 11.7. With only the radiative loss of a perfect absorber with that gap, a film's efficiency would be 17.8%."]}, "run_times": {"this_property": ["HSE06 single point with band energies (28 atoms, 54 k-points, bands at 1 k-point): 4.3 min on 16 vCPUs (AMD EPYC).", "r²SCAN single point with independent-particle optics, 2 runs (28 atoms, 54 k-points): 21 s (1 k-point for the optics, 57 empty bands) and 8.8 min (110 empty bands) on 4 vCPUs (AMD EPYC).", "Together these used 1.8 vCPU-hours."]}}